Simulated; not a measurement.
{"formula": "SrYS2", "space_group": "P4/mmm", "property": "relaxed structure and formation energy", "method": {"name": "r²SCAN", "program": "dft", "known_error": "On compounds other than oxides and halides in our tests, it missed measured formation enthalpies by 0.06 eV per atom and volumes by 1.6% on average. Its competing phases and elements may have used any of our builds. Put on one zero, their energies agreed within 0.13 meV per atom in nine of ten, but about one magnetic run in fifty ended in another state."}, "notes": ["A learned potential took the relaxation's first steps, and DFT finished it. No distortion of lower symmetry was looked for, except any that an order of spins or orbitals brings, so the crystal may be unstable against one.", "The hull is built from a list of measured and predicted phases of these elements, in the same method. Most of those were relaxed by a learned potential and then loosely by DFT, which in a few left the potential's cell as it was.", "In our tests the cohesive energies of 22 transition metals missed by 0.4 eV per atom on average, and a compound carries its elements' errors in proportion.", "The states at the Fermi level are averaged over about 0.1 eV.", "A label such as S1 counts that element's sites, in the structure's order.", "The formation energy is relative to fcc Sr (ferromagnetic in r²SCAN, unlike the real metal; the moments lower that metal by about 8 meV per Sr atom), hcp Y (ferromagnetic in r²SCAN, unlike the real metal; the moments lower that metal by about 40 meV per Y atom) and orthorhombic S₈.", "Our list of phases has no other structure of this formula, so none was compared."], "structure": {"cell": {"a": 4.067, "c": 5.751}, "sites": [["Sr", "1a", 0, 0, 0], ["Y", "1d", 0.5, 0.5, 0.5], ["S", "1b", 0, 0, 0.5], ["S", "1c", 0.5, 0.5, 0]], "relaxed_in": "r²SCAN", "before_relaxation": {"source": "a calculated one from the Open Quantum Materials Database", "space_group": "P4/mmm", "cell": {"a": 4.074, "c": 5.752}, "sites": [["Sr", "1a", 0, 0, 0], ["Y", "1d", 0.5, 0.5, 0.5], ["S", "1b", 0, 0, 0.5], ["S", "1c", 0.5, 0.5, 0]]}}, "values": {"formation_energy_eV_per_atom": -2.272, "energy_above_hull_meV_per_atom": 92, "cohesive_energy_eV_per_atom": 5.23, "band_gap_eV": 0.0, "states_at_fermi_level_per_eV_per_atom": 0.29, "unenhanced_sommerfeld_coefficient_mJ_per_K2_per_mol_of_atoms": 0.69, "density_g_per_cm3": 4.2, "volume_Å3_per_atom": 23.79, "magnetic_order": "none", "dimensions_of_bonding": 3, "is_polar": false, "nearest_neighbours_Å": {"Sr–S": 2.88, "Y–S": 2.88}, "neighbours": {"Sr": "6 S at 2.88 Å [SrS₆ octahedron]", "Y": "6 S at 2.88 Å [YS₆ octahedron]", "S1": "2 Sr at 2.88 Å and 4 Y at 2.88 Å", "S2": "2 Y at 2.88 Å and 4 Sr at 2.88 Å"}, "lowest_mixture_of_other_formulas": [{"formula": "SrS", "space_group": "Fm-3m", "share_of_atoms": 0.5, "formation_energy_eV_per_atom": -2.464, "structure_is_from": "the Materials Project"}, {"formula": "YS", "space_group": "Fm-3m", "share_of_atoms": 0.5, "formation_energy_eV_per_atom": -2.264, "structure_is_from": "the Materials Project"}], "energy_above_that_mixture_meV_per_atom": 92}, "notes_on_the_results": {"notes": ["Through its 6 S, Sr shares edges with 4 Sr and 8 Y, and corners with 6 Sr (Sr–S–Sr 180°). Through its 6 S, Y shares edges with 8 Sr and 4 Y, and corners with 6 Y (Y–S–Y 180°).", "No lower state came from starting with parallel or opposed spins."]}, "run_times": {"relaxation_and_ground_state": ["The learned potential PET-MAD, first guess at the structure, which DFT may not use (4 atoms): 12 s on 4 vCPUs (AMD EPYC).", "r²SCAN single point, 13 runs: from 5 s (4 atoms, 360 k-points, light settings) to 15 s (8 atoms, 180 k-points, spin-polarised, light settings) on 4 vCPUs (Intel Xeon), summing to 1.8 min.", "r²SCAN relaxation (4 atoms, 392 k-points, 4 steps): 8 s on 4 vCPUs (Intel Xeon).", "r²SCAN relaxation (4 atoms, 2,048 k-points, 4 steps): 9 s on 16 vCPUs (Intel Xeon).", "r²SCAN single point with band energies (4 atoms, 490 k-points, bands at 205 k-points): 9 s on 4 vCPUs (Intel Xeon).", "Together these used 12 vCPU-minutes."]}}